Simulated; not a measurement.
{"formula": "Sr2PtHfO6", "space_group": "Fm-3m", "property": "band gap under pressure", "method": {"name": "r²SCAN, from cells of slightly less and more volume with the shape and atoms relaxed, at 0 K", "program": "dft", "known_error": "In our tests of r²SCAN on nine mostly stiff crystals without moments, the gap's dE/d ln V was on average 1.0 eV from the measured one and its dE/dP 7 meV per GPa, though a soft crystal's error per GPa can be many times that."}, "notes": ["The slopes leave out spin–orbit coupling, which can change them.", "The remaining notes are on the crystal's structure and ground state.", "In our tests on compounds of Rh, Ir, Pd, Pt or Au with oxygen or a halogen, the gap in r²SCAN was typically 30 to 50% narrower than HSE06's, which may itself be too wide.", "With spin–orbit coupling a gap in r²SCAN is usually too narrow, so it needn't be nearer the real one than the gap without."], "structure": {"cell": {"a": 8.053}, "sites": [["Sr", "8c", 0.25, 0.25, 0.25], ["Pt", "4a", 0, 0, 0], ["Hf", "4b", 0.5, 0.5, 0.5], ["O", "24e", 0.2469, 0, 0]], "relaxed_in": "r²SCAN", "starting_structure": "a calculated one from the Alexandria database"}, "values": {"gap_slope_with_pressure_meV_per_GPa": 27.1, "gap_slope_with_log_volume_eV": -5.01, "least_direct_gap_slope_with_log_volume_eV": -5.03, "hydrostatic_bulk_modulus_GPa": 185}, "ground_state": {"method": "r²SCAN", "program": "dft", "energy_above_hull_meV_per_atom": 17, "band_gap_eV": 2.37, "band_gap_with_spin_orbit_eV": 2.26, "magnetic_order": "none"}, "notes_on_the_results": {"notes": ["With 2% less and more volume (steps of 0.02 in ln V), and the shape and atoms relaxed, the pressure changes by +3.87 and −3.53 GPa, which is a bulk modulus of 185 GPa.", "The r²SCAN gap changes by +101 meV when squeezed and by −100 meV when stretched, so dE/d ln V is −5.01 eV and dE/dP is 27.1 meV per GPa.", "The gap stays direct, so the least direct gap has nearly the same slope.", "The remaining notes are on the crystal's structure and ground state.", "The crystal lies 17 meV per atom above another structure of this formula, one built by analogy with a form of Sr₂FePtO₆, in space group P2_1/c."]}, "run_times": {"this_property": ["r²SCAN relaxation in a fixed cell, 3 runs (10 atoms, 7×7×7 k-mesh): from 5 s (1 step) to 16 s (3 steps) on 4 vCPUs, summing to 29 s.", "r²SCAN single point with band energies, 3 runs (10 atoms, 4×4×4 k-mesh, bands at 23 k-points): 4 to 5 s each on 4 vCPUs (AMD EPYC), summing to 13 s.", "Together these used 2.8 vCPU-minutes."]}}